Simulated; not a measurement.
{"formula": "RbPbYTe3", "space_group": "P2_1/m", "property": "orbital make-up of the electronic states", "method": {"name": "r²SCAN+rVV10, with Löwdin's projections of the states", "program": "our DFT code", "known_error": "In our tests on 61 crystals, our DFT code and VASP agreed within 0.05 eV on a centre and 1 point on a share nine times in ten, but another choice of orbitals often changes a share by 10 to 60% of itself, and typically moves a centre by 0.1 eV, or by 0.3 for an early metal's d and 0.7 for a metal's p."}, "notes": ["Our DFT code projects the states on free atoms' orbitals, made orthogonal by Löwdin's method, and our own script averages over energy, so counts and shares are approximate.", "A shell's centre is the mean energy of the middle 80% of its filled states, over all its element's atoms, and its marks are the means around their 10% and 90% points. Its count includes its share of the bonds, so a formally empty shell has one too.", "Energies are from the valence-band top, and states are counted down to −17 eV. A shell may have gaps between its marks, so its centre is a mean and needn't be a level. Weight in a distant band can pull a mark far out, and the centre too.", "The shares of the highest filled and the lowest empty state are means over any states that are degenerate with them. Those within 0.3 eV can differ, since a flatter band nearby can outweigh that state.", "The rest of the states lies in shells that aren't named, such as most elements' outer s, or in no orbital, as between the atoms. Most metals' empty p shells aren't projected on, so their neighbours' counts and shares take in part of that weight.", "The d shell of Y is wide enough to take in part of the neighbours' states, so its weight in the filled states can be too high.", "These states are calculated without spin–orbit coupling, which would split Pb 6p, Rb 4p and Te 5p.", "The remaining notes are on the crystal's structure and ground state.", "Without spin–orbit coupling, the gap in r²SCAN+rVV10 of a compound of Pb, Bi or Po can be far wider than the real one, as it is in PbTe and Bi₂Te₃.", "With spin–orbit coupling a gap in r²SCAN+rVV10 is usually too narrow, so it needn't be nearer the real one than the gap without."], "values": {"filled_shells": {"Rb 4p": {"electrons_per_atom": 6.0, "centre_eV": -11.42, "lower_mark_eV": -11.6, "upper_mark_eV": -11.1}, "Pb 6s": {"electrons_per_atom": 1.8, "centre_eV": -8.01, "lower_mark_eV": -11.3, "upper_mark_eV": -3.1}, "Pb 6p": {"electrons_per_atom": 2.1, "centre_eV": null, "lower_mark_eV": null, "upper_mark_eV": -1.1}, "Y 4d": {"electrons_per_atom": 1.8, "centre_eV": null, "lower_mark_eV": null, "upper_mark_eV": -1.1}, "Te 5s": {"electrons_per_atom": 1.8, "centre_eV": -10.34, "lower_mark_eV": -11.3, "upper_mark_eV": -8.3}, "Te 5p": {"electrons_per_atom": 4.6, "centre_eV": -1.79, "lower_mark_eV": -3.1, "upper_mark_eV": -0.7}}, "shares_within_0.3_eV_of_the_valence_band_top_percent": {"Te 5p": 87, "Pb 6s": 5, "Pb 6p": 3, "Y 4d": 3, "the rest": 2}, "shares_within_0.3_eV_of_the_conduction_band_bottom_percent": {"Pb 6p": 51, "Te 5p": 24, "Pb 6s": 11, "Te 5s": 5, "Y 4d": 2, "the rest": 7}, "shares_of_the_highest_filled_state_percent": {"Te 5p": 88, "Pb 6s": 6, "Pb 6p": 3, "the rest": 2}, "shares_of_the_lowest_empty_state_percent": {"Pb 6p": 56, "Te 5p": 19, "Pb 6s": 11, "Te 5s": 6, "Y 4d": 1, "the rest": 7}}, "structure": {"cell": {"a": 9.479, "b": 4.46, "c": 11.677, "beta": 108.75}, "sites": [["Rb", "2e", 0.2144, 0.25, 0.2575], ["Pb", "2e", 0.1395, 0.25, 0.5507], ["Y", "2e", 0.6343, 0.25, 0.1566], ["Te", "2e", 0.1223, 0.25, 0.7976], ["Te", "2e", 0.5999, 0.25, 0.8887], ["Te", "2e", 0.6401, 0.25, 0.4283]], "relaxed_in": "r²SCAN+rVV10", "starting_structure": "a calculated one from the Alexandria database"}, "ground_state": {"method": "r²SCAN+rVV10", "program": "our DFT code", "energy_above_hull_meV_per_atom": 83, "magnetic_order": "none"}, "notes_on_the_results": {"notes": ["Part of Pb 6p lies far down, among the s bands, which pull its lower mark down to −10.0 eV, and can pull its centre too, which comes out at −3.20 eV, so neither is given as a value.", "Part of Y 4d lies far down, among the s bands, which pull its lower mark down to −8.8 eV, and can pull its centre too, which comes out at −2.42 eV, so neither is given as a value.", "The highest energy at which Rb 4p holds most of the states is −11.22 eV, with no empty range between that and the next filled states."]}, "run_times": {"this_property": ["Our DFT code, r²SCAN+rVV10 single point with density of states (12 atoms, 54 k-points, 455-point k-mesh for the density of states): 68 s on 16 vCPUs (Intel Xeon)."]}}